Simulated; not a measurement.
{"material": "amorphous Si₀.₇Al₀.₃O₁.₈₅ on monolayer MoTe₂", "family": "amorphous insulators on monolayer channels", "design": {"channel": "MoTe2", "host": "Si", "guest": "Al", "share": 0.3, "nitrogen": 0}, "what": "one periodic stack of amorphous Si₀.₇Al₀.₃O₁.₈₅ and monolayer MoTe₂, with two interfaces", "formula": "Al16Mo12H8O104Si38Te24", "method": "A stack is periodic, with one perfect trigonal prismatic sheet of 12 formula units between the two faces of a film of the insulator. The film was melted and quenched alone by the learned potential PET-MAD, with every mass set to 25 u, and four hydrogens on each face, which extra anions balance (two H₂O in an oxide). Restraints kept it within 21 Å, the anions apart, and each hydrogen on an anion near its face. That potential, with D3's dispersion, laid the sheet on the film and set the stack's height. Then r²SCAN+rVV10 relaxed its atoms for up to about eight steps at Γ, and r²SCAN at one other k-point lined up the sheet and the film's middle by the potentials at their atoms. The insulator's edges are medians over 6 cells of the glass alone, which PET-MAD quenched and r²SCAN relaxed. They are from PBE0 with 1/ε∞ of exact exchange, in one snapshot of PET-MAD's zero-point and 300 K vibrations. The sheet is cut from the 2H crystal, as r²SCAN+rVV10 relaxes that. Its edges are the free sheet's in HSE06, each moved as spin–orbit coupling moves r²SCAN's. The code is our DFT code, but for the crystal, the spin–orbit shifts and the glass's ε∞, which are VASP's.", "check_against_measurements": {"summary": "This method failed its check, against 20 barriers for holes by photoemission on MoS₂ and WS₂ of one or more layers. A change of insulator was 1.31 eV off (root mean square), where 0.5 was allowed and predicting no change gives 1.28. The values were 1.0 eV off, and the worst, one each of TiO₂ and ZnO, 2.5 eV. Three changes of channel on silica were 0.95 eV off, against 0.57. Six conduction edges by internal photoemission were from 0.4 eV too low to 1.4 eV too high. These figures are from before hydrogen was tethered to the anions in the melt. The channel's gap, which the barrier for electrons subtracts, is unchecked, as are the density, the permittivity and the bonds.", "properties": {}}, "caveats": ["The barriers rest on the dipoles of the film's faces, which the potential and the assumed amount of hydrogen set, and the standard errors leave that out. The potential feels no long-range field, and nothing keeps a film unpolarised. So a stack's barriers are for the film's middle, between faces whose own can differ by 2 eV. An insulator that is grown on a sheet may meet it quite differently, and its screening of the sheet's gap isn't included.", "A stack has a gap if r²SCAN gives it over 0.3 eV at its one k-point. The others are averaged in, and the mean is unsound if they are the majority.", "By our own rule, a cell is partly crystallised if its cations' strongest Bragg peak is over half a perfect crystal's. Glassy ones have 0.15 to 0.4 of it, and some lie between.", "The hybrid's gaps of these glasses can miss those of real films by about 2 eV either way. Silica's is 9.9 eV against a measured 8.9 (Afanas'ev and Stesmans, 2000).", "The quick quench leaves defects in some films, such as molecules of water, or silicon with under four anions."], "against_photoemission": "This very pair wasn't compared. In the check's SiO₂ on multilayer MoTe₂, the insulator's conduction edge over the channel's valence edge is 0.28 eV below one group's measured value. This design may miss by another amount.", "this_stack": {"electron_barrier_ev": 2.328, "hole_barrier_ev": 5.237, "r2scan_gap_at_one_k_point_ev": 1.528}, "mean_of_all_stacks": {"electron_barrier_ev": 2.535, "hole_barrier_ev": 5.03, "percent_with_a_gap": 100.0}, "partly_crystallised": false, "strongest_bragg_peak_of_the_cations": 0.188, "closest_pair_across_without_hydrogen": {"atoms": "Te–O", "angstrom": 3.22}, "hydrogens_on_no_anion": 0, "oxygens_with_two_or_more_hydrogens": 0, "silicons_with_under_four_anions": 0, "quench_ps": 13.8, "structure_from_learned_potential": {"lattice_angstrom": [[12.271, 0.0, 0.0], [-6.135, 10.627, 0.0], [0.0, 0.0, 27.951]], "sites_fractional": [["Mo", 0.1675, 0.6642, 0.0674], ["Te", 0.8359, 0.3326, 0.0049], ["Te", 0.8366, 0.3332, 0.1339], ["Mo", 0.334, 0.9984, 0.0686], ["Te", 0.0005, 0.6651, 0.0039], ["Te", 0.0038, 0.6658, 0.1329], ["Mo", 0.1695, 0.1656, 0.0696], ["Te", 0.8356, 0.8322, 0.0047], ["Te", 0.8358, 0.8324, 0.1331], ["Mo", 0.3351, 0.4988, 0.0688], ["Te", 0.0032, 0.1659, 0.005], ["Te", 0.0019, 0.166, 0.1333], ["Mo", 0.503, 0.8322, 0.0672], ["Te", 0.1687, 0.4976, 0.0038], ["Te", 0.1691, 0.5004, 0.1332], ["Mo", 0.5018, 0.3334, 0.0702], ["Te", 0.168, 0.9988, 0.0046], ["Te", 0.1687, 0.9978, 0.1335], ["Mo", 0.6685, 0.6657, 0.0689], ["Te", 0.3357, 0.3314, 0.005], ["Te", 0.3346, 0.3332, 0.134], ["Mo", 0.8357, 0.9992, 0.0689], ["Te", 0.5018, 0.6639, 0.0038], ["Te", 0.5015, 0.6665, 0.1325], ["Mo", 0.6706, 0.1663, 0.0697], ["Te", 0.3348, 0.8326, 0.0035], ["Te", 0.3354, 0.8301, 0.1302], ["Mo", 0.8359, 0.499, 0.0691], ["Te", 0.5032, 0.1669, 0.0067], ["Te", 0.5013, 0.1643, 0.1334], ["Mo", 0.0026, 0.8321, 0.0689], ["Te", 0.6682, 0.4981, 0.0051], ["Te", 0.6697, 0.5003, 0.1335], ["Mo", 0.0027, 0.3332, 0.0691], ["Te", 0.6706, 0.0009, 0.0042], ["Te", 0.6676, 0.9971, 0.1329], ["O", 0.7133, 0.3152, 0.4935], ["O", 0.4851, 0.7695, 0.7265], ["Si", 0.3509, 0.0926, 0.4816], ["O", 0.401, 0.6161, 0.5387], ["Si", 0.532, 0.9301, 0.631], ["O", 0.8298, 0.5863, 0.5072], ["Al", 0.4167, 0.0425, 0.7131], ["O", 0.043, 0.9696, 0.2891], ["O", 0.224, 0.8991, 0.8129], ["Si", 0.1556, 0.0167, 0.6728], ["O", 0.4666, 0.8459, 0.303], ["Al", 0.8152, 0.4539, 0.4622], ["O", 0.8779, 0.3487, 0.8456], ["Si", 0.9223, 0.4186, 0.3165], ["Si", 0.52, 0.2192, 0.8394], ["O", 0.8553, 0.8835, 0.3511], ["Al", 0.9068, 0.4161, 0.7338], ["O", 0.6802, 0.1542, 0.4258], ["O", 0.0089, 0.7777, 0.342], ["O", 0.2522, 0.5331, 0.7843], ["O", 0.897, 0.0412, 0.5161], ["Si", 0.6317, 0.1723, 0.4763], ["Si", 0.9962, 0.9031, 0.3419], ["O", 0.1265, 0.5116, 0.8624], ["Si", 0.4462, 0.9612, 0.5387], ["O", 0.488, 0.6008, 0.3137], ["Si", 0.26, 0.3151, 0.3291], ["O", 0.568, 0.2898, 0.3725], ["O", 0.9603, 0.3318, 0.3491], ["O", 0.9681, 0.5966, 0.8603], ["O", 0.2574, 0.4221, 0.2948], ["O", 0.1777, 0.5761, 0.5437], ["O", 0.0865, 0.0026, 0.3818], ["O", 0.9864, 0.9001, 0.4654], ["Si", 0.2279, 0.2389, 0.5025], ["O", 0.5597, 0.4159, 0.7483], ["O", 0.0778, 0.0331, 0.7154], ["O", 0.7893, 0.8661, 0.6452], ["O", 0.6447, 0.4518, 0.6609], ["Si", 0.5396, 0.9174, 0.738], ["O", 0.2474, 0.9581, 0.7015], ["Si", 0.5863, 0.6503, 0.4509], ["Si", 0.1713, 0.5603, 0.746], ["O", 0.3285, 0.7331, 0.8381], ["O", 0.4022, 0.4085, 0.5819], ["O", 0.3473, 0.0044, 0.5248], ["Si", 0.0112, 0.0093, 0.768], ["O", 0.9481, 0.5023, 0.5535], ["Si", 0.3268, 0.7808, 0.2817], ["Si", 0.822, 0.9972, 0.3529], ["O", 0.866, 0.4837, 0.6883], ["O", 0.4289, 0.9422, 0.7624], ["Al", 0.5187, 0.4971, 0.6269], ["Si", 0.5329, 0.9254, 0.3512], ["O", 0.4434, 0.7791, 0.6373], ["O", 0.7826, 0.3926, 0.3258], ["O", 0.8612, 0.6668, 0.6362], ["O", 0.3904, 0.3904, 0.3601], ["O", 0.0683, 0.4379, 0.7106], ["O", 0.5624, 0.5452, 0.4956], ["O", 0.5897, 0.3695, 0.8402], ["O", 0.7649, 0.4866, 0.4094], ["O", 0.0825, 0.7058, 0.4917], ["O", 0.53, 0.053, 0.3451], ["Si", 0.0496, 0.4553, 0.5633], ["O", 0.8964, 0.1051, 0.395], ["Si", 0.9727, 0.6352, 0.531], ["O", 0.6729, 0.979, 0.6157], ["O", 0.3012, 0.6398, 0.2701], ["O", 0.6377, 0.4985, 0.3301], ["O", 0.2889, 0.3846, 0.4905], ["O", 0.8966, 0.8624, 0.7729], ["O", 0.5834, 0.059, 0.5158], ["Al", 0.3025, 0.8234, 0.7985], ["Si", 0.02, 0.754, 0.6277], ["O", 0.7933, 0.6243, 0.8084], ["Si", 0.9826, 0.2133, 0.3547], ["O", 0.2178, 0.7157, 0.7471], ["O", 0.7234, 0.7539, 0.474], ["O", 0.4839, 0.1568, 0.8928], ["O", 0.2637, 0.2079, 0.2972], ["O", 0.2496, 0.6446, 0.4602], ["O", 0.0284, 0.5129, 0.7796], ["O", 0.4772, 0.683, 0.4504], ["O", 0.0752, 0.4707, 0.6214], ["Si", 0.4314, 0.6799, 0.678], ["O", 0.2733, 0.5807, 0.6897], ["Si", 0.8727, 0.7216, 0.7652], ["Si", 0.7888, 0.5541, 0.6783], ["O", 0.2294, 0.0478, 0.8856], ["O", 0.1319, 0.7045, 0.4003], ["Al", 0.8224, 0.0945, 0.7489], ["Al", 0.1374, 0.7862, 0.7172], ["O", 0.1277, 0.0465, 0.8047], ["Al", 0.9873, 0.164, 0.5541], ["O", 0.0279, 0.742, 0.5718], ["O", 0.933, 0.3885, 0.2602], ["Si", 0.9978, 0.4933, 0.8394], ["Al", 0.7174, 0.6406, 0.5241], ["O", 0.3848, 0.8143, 0.5257], ["Si", 0.3402, 0.5689, 0.311], ["O", 0.6657, 0.9883, 0.7667], ["O", 0.0088, 0.7406, 0.7524], ["O", 0.9309, 0.1039, 0.6104], ["O", 0.4966, 0.6039, 0.6626], ["O", 0.8346, 0.2499, 0.7591], ["O", 0.2362, 0.0121, 0.4461], ["O", 0.2369, 0.1338, 0.6405], ["O", 0.6735, 0.9401, 0.3517], ["O", 0.9755, 0.4936, 0.4514], ["Si", 0.0923, 0.7083, 0.3454], ["Si", 0.2398, 0.0329, 0.8285], ["O", 0.4942, 0.2014, 0.7034], ["O", 0.4854, 0.1414, 0.453], ["Si", 0.6912, 0.4203, 0.3604], ["Si", 0.8104, 0.0075, 0.6395], ["O", 0.5879, 0.5942, 0.3997], ["Si", 0.1538, 0.4479, 0.6607], ["O", 0.4612, 0.9781, 0.5968], ["O", 0.0565, 0.8951, 0.6421], ["O", 0.3053, 0.5973, 0.3635], ["O", 0.1305, 0.2597, 0.3603], ["Si", 0.1022, 0.6276, 0.4493], ["O", 0.9476, 0.094, 0.7766], ["Al", 0.4123, 0.4851, 0.5265], ["O", 0.6482, 0.606, 0.588], ["Si", 0.5207, 0.3447, 0.6982], ["O", 0.0968, 0.713, 0.6619], ["O", 0.008, 0.3173, 0.546], ["O", 0.0183, 0.5666, 0.3261], ["O", 0.132, 0.1484, 0.4617], ["O", 0.6282, 0.1854, 0.8186], ["Al", 0.8672, 0.8956, 0.5001], ["O", 0.8148, 0.0717, 0.6896], ["O", 0.3856, 0.1413, 0.8107], ["Al", 0.2692, 0.2797, 0.6155], ["O", 0.8339, 0.7904, 0.5509], ["Si", 0.2701, 0.5833, 0.8404], ["Al", 0.3726, 0.6952, 0.4121], ["O", 0.2221, 0.7857, 0.3157], ["O", 0.1967, 0.3515, 0.6481], ["Si", 0.7697, 0.2865, 0.8042], ["O", 0.3608, 0.5485, 0.8701], ["O", 0.1613, 0.2117, 0.557], ["O", 0.4203, 0.3559, 0.6647], ["Si", 0.1038, 0.013, 0.4394], ["O", 0.7798, 0.6399, 0.7203], ["Si", 0.3112, 0.6631, 0.5183], ["O", 0.9101, 0.1051, 0.3111], ["O", 0.7769, 0.4065, 0.7755], ["O", 0.4514, 0.8513, 0.3972], ["O", 0.3433, 0.2079, 0.5054], ["Al", 0.778, 0.7506, 0.6091], ["O", 0.3239, 0.8502, 0.2323], ["Al", 0.674, 0.4695, 0.7927], ["Al", 0.5627, 0.1563, 0.3902], ["O", 0.5236, 0.9858, 0.6864], ["Si", 0.5257, 0.5197, 0.35], ["H", 0.3201, 0.9257, 0.2377], ["H", 0.1946, 0.1217, 0.2978], ["H", 0.002, 0.0177, 0.2813], ["H", 0.01, 0.3898, 0.2525], ["H", 0.3377, 0.4613, 0.8721], ["H", 0.3085, 0.0755, 0.902], ["H", 0.9037, 0.6109, 0.8454], ["H", 0.5484, 0.191, 0.917]]}, "structure_after_r2scan": {"lattice_angstrom": [[12.271, 0.0, 0.0], [-6.135, 10.627, 0.0], [0.0, 0.0, 27.951]], "sites_fractional": [["Mo", 0.2665, 0.6582, 0.0679], ["Te", 0.9326, 0.3235, 0.0031], ["Te", 0.933, 0.3236, 0.1325], ["Mo", 0.4329, 0.9885, 0.0685], ["Te", 0.0987, 0.6566, 0.0036], ["Te", 0.098, 0.6553, 0.1323], ["Mo", 0.2665, 0.159, 0.0681], ["Te", 0.9327, 0.8232, 0.0031], ["Te", 0.932, 0.8232, 0.1326], ["Mo", 0.433, 0.4898, 0.068], ["Te", 0.0994, 0.1568, 0.0034], ["Te", 0.0987, 0.1571, 0.1323], ["Mo", 0.5992, 0.8236, 0.0674], ["Te", 0.2661, 0.4905, 0.0041], ["Te", 0.2656, 0.4903, 0.1322], ["Mo", 0.5984, 0.3245, 0.0683], ["Te", 0.2661, 0.9899, 0.0049], ["Te", 0.2654, 0.9909, 0.1317], ["Mo", 0.7667, 0.6573, 0.0678], ["Te", 0.4325, 0.3241, 0.0034], ["Te", 0.4325, 0.3244, 0.133], ["Mo", 0.933, 0.9895, 0.0677], ["Te", 0.5995, 0.6566, 0.0035], ["Te", 0.5996, 0.6573, 0.1321], ["Mo", 0.7679, 0.1575, 0.0679], ["Te", 0.4325, 0.8237, 0.0032], ["Te", 0.4343, 0.8227, 0.1326], ["Mo", 0.9319, 0.4889, 0.0677], ["Te", 0.5997, 0.1571, 0.0051], ["Te", 0.6, 0.1571, 0.1324], ["Mo", 0.0974, 0.8223, 0.0681], ["Te", 0.7653, 0.4898, 0.0035], ["Te", 0.7662, 0.4905, 0.1325], ["Mo", 0.0982, 0.3231, 0.0677], ["Te", 0.7668, 0.9903, 0.0034], ["Te", 0.7662, 0.9898, 0.1321], ["O", 0.6951, 0.3189, 0.4922], ["O", 0.4693, 0.7726, 0.723], ["Si", 0.3325, 0.096, 0.4804], ["O", 0.3839, 0.6207, 0.5383], ["Si", 0.5239, 0.9426, 0.6289], ["O", 0.8127, 0.5895, 0.5066], ["Al", 0.3936, 0.0418, 0.7116], ["O", 0.0294, 0.9723, 0.2889], ["O", 0.1989, 0.8986, 0.8067], ["Si", 0.1317, 0.0179, 0.673], ["O", 0.4432, 0.8545, 0.296], ["Al", 0.7971, 0.4582, 0.4609], ["O", 0.8477, 0.3459, 0.8487], ["Si", 0.9032, 0.4226, 0.3165], ["Si", 0.4946, 0.2132, 0.8439], ["O", 0.8352, 0.8865, 0.3483], ["Al", 0.8774, 0.4149, 0.7359], ["O", 0.6611, 0.1569, 0.4243], ["O", 0.9901, 0.7816, 0.343], ["O", 0.2238, 0.5337, 0.7893], ["O", 0.8791, 0.0457, 0.5176], ["Si", 0.6129, 0.176, 0.4747], ["Si", 0.9771, 0.9068, 0.3414], ["O", 0.0967, 0.5152, 0.8667], ["Si", 0.4286, 0.9656, 0.5376], ["O", 0.4647, 0.6013, 0.3143], ["Si", 0.2389, 0.3147, 0.332], ["O", 0.5489, 0.2926, 0.3729], ["O", 0.9393, 0.3339, 0.349], ["O", 0.9344, 0.5945, 0.8635], ["O", 0.2348, 0.419, 0.2967], ["O", 0.1613, 0.5813, 0.5447], ["O", 0.0638, 0.0065, 0.382], ["O", 0.9681, 0.9045, 0.4662], ["Si", 0.2115, 0.2433, 0.5025], ["O", 0.5366, 0.4147, 0.7481], ["O", 0.0506, 0.028, 0.7159], ["O", 0.7657, 0.8712, 0.6431], ["O", 0.6234, 0.4531, 0.6608], ["Si", 0.5191, 0.918, 0.7358], ["O", 0.2239, 0.9592, 0.7014], ["Si", 0.5684, 0.6564, 0.4506], ["Si", 0.1339, 0.5578, 0.7553], ["O", 0.3005, 0.7342, 0.8405], ["O", 0.3831, 0.4129, 0.582], ["O", 0.3291, 0.0083, 0.5239], ["Si", 0.9875, 0.0079, 0.7691], ["O", 0.9303, 0.5044, 0.553], ["Si", 0.2999, 0.7778, 0.2776], ["Si", 0.801, 0.9998, 0.3491], ["O", 0.8427, 0.4859, 0.6901], ["O", 0.4056, 0.9389, 0.7602], ["Al", 0.503, 0.4988, 0.626], ["Si", 0.5115, 0.9274, 0.3452], ["O", 0.4508, 0.7915, 0.6325], ["O", 0.7629, 0.3961, 0.3257], ["O", 0.8396, 0.6699, 0.6369], ["O", 0.3698, 0.3935, 0.3627], ["O", 0.0598, 0.4555, 0.712], ["O", 0.5446, 0.5506, 0.4949], ["O", 0.5645, 0.3635, 0.8419], ["O", 0.7451, 0.4913, 0.4088], ["O", 0.0664, 0.7109, 0.4922], ["O", 0.5123, 0.0575, 0.3425], ["Si", 0.0332, 0.46, 0.5645], ["O", 0.8701, 0.1038, 0.3929], ["Si", 0.9548, 0.6372, 0.5308], ["O", 0.6673, 0.005, 0.6144], ["O", 0.276, 0.6358, 0.2717], ["O", 0.6153, 0.5001, 0.33], ["O", 0.2726, 0.3889, 0.4903], ["O", 0.8735, 0.8609, 0.7747], ["O", 0.5652, 0.0627, 0.5142], ["Al", 0.2825, 0.8245, 0.7987], ["Si", 0.9987, 0.7563, 0.6284], ["O", 0.7638, 0.6201, 0.8083], ["Si", 0.9613, 0.2152, 0.3543], ["O", 0.1908, 0.7115, 0.7492], ["O", 0.7058, 0.7595, 0.4736], ["O", 0.4581, 0.1504, 0.8966], ["O", 0.2473, 0.2072, 0.3024], ["O", 0.2319, 0.6492, 0.4602], ["O", 0.995, 0.5072, 0.784], ["O", 0.4604, 0.691, 0.4502], ["O", 0.0549, 0.4752, 0.6226], ["Si", 0.4243, 0.6864, 0.6731], ["O", 0.2711, 0.5934, 0.6783], ["Si", 0.846, 0.719, 0.7662], ["Si", 0.7667, 0.5573, 0.6789], ["O", 0.195, 0.0261, 0.8855], ["O", 0.118, 0.7134, 0.4003], ["Al", 0.8015, 0.096, 0.7495], ["Al", 0.1134, 0.7878, 0.7197], ["O", 0.1057, 0.0477, 0.8049], ["Al", 0.9732, 0.1694, 0.5548], ["O", 0.0073, 0.7413, 0.5727], ["O", 0.9133, 0.396, 0.2602], ["Si", 0.9652, 0.4907, 0.8449], ["Al", 0.7007, 0.6443, 0.5232], ["O", 0.3674, 0.8187, 0.525], ["Si", 0.3156, 0.5662, 0.3122], ["O", 0.6436, 0.9906, 0.7654], ["O", 0.9807, 0.7339, 0.7534], ["O", 0.9223, 0.1104, 0.6118], ["O", 0.4966, 0.6133, 0.662], ["O", 0.8125, 0.2508, 0.7611], ["O", 0.2168, 0.0158, 0.4453], ["O", 0.2138, 0.1377, 0.642], ["O", 0.6525, 0.942, 0.3448], ["O", 0.958, 0.5005, 0.4508], ["Si", 0.0745, 0.713, 0.3453], ["Si", 0.2147, 0.0284, 0.8286], ["O", 0.4707, 0.2009, 0.7023], ["O", 0.4664, 0.1437, 0.4519], ["Si", 0.671, 0.4231, 0.36], ["Si", 0.7971, 0.0169, 0.6391], ["O", 0.5691, 0.5994, 0.3996], ["Si", 0.1447, 0.4629, 0.6606], ["O", 0.4456, 0.984, 0.5956], ["O", 0.0346, 0.8983, 0.6409], ["O", 0.2816, 0.5939, 0.3649], ["O", 0.1083, 0.2601, 0.3626], ["Si", 0.0855, 0.6342, 0.4489], ["O", 0.924, 0.0926, 0.7777], ["Al", 0.3953, 0.4897, 0.5263], ["O", 0.6312, 0.6061, 0.5863], ["Si", 0.498, 0.3451, 0.6978], ["O", 0.0735, 0.7165, 0.664], ["O", 0.9937, 0.3225, 0.5472], ["O", 0.9984, 0.5695, 0.3283], ["O", 0.1142, 0.1525, 0.462], ["O", 0.6019, 0.1794, 0.8209], ["Al", 0.8486, 0.9006, 0.5005], ["O", 0.8007, 0.0769, 0.6901], ["O", 0.3616, 0.1377, 0.8141], ["Al", 0.2498, 0.2856, 0.617], ["O", 0.8149, 0.7939, 0.5506], ["Si", 0.2418, 0.5841, 0.8458], ["Al", 0.3541, 0.6986, 0.411], ["O", 0.201, 0.7883, 0.3137], ["O", 0.1743, 0.3551, 0.6487], ["Si", 0.7421, 0.2826, 0.8064], ["O", 0.3267, 0.5409, 0.8739], ["O", 0.1457, 0.2162, 0.5569], ["O", 0.3993, 0.3583, 0.664], ["Si", 0.0843, 0.0169, 0.4393], ["O", 0.7553, 0.6432, 0.72], ["Si", 0.2935, 0.6672, 0.5179], ["O", 0.8937, 0.1105, 0.3093], ["O", 0.7482, 0.4015, 0.7769], ["O", 0.4322, 0.8507, 0.3913], ["O", 0.3267, 0.2119, 0.5047], ["Al", 0.7556, 0.7534, 0.6084], ["O", 0.2816, 0.826, 0.2256], ["Al", 0.6446, 0.4642, 0.7946], ["Al", 0.5438, 0.1577, 0.3883], ["O", 0.5041, 0.9891, 0.6848], ["Si", 0.5041, 0.5217, 0.3506], ["H", 0.2551, 0.8876, 0.2268], ["H", 0.176, 0.1229, 0.299], ["H", 0.9879, 0.0171, 0.2777], ["H", 0.9905, 0.4009, 0.2499], ["H", 0.3144, 0.5228, 0.9079], ["H", 0.268, 0.0489, 0.9053], ["H", 0.8685, 0.6068, 0.8491], ["H", 0.5207, 0.1681, 0.9211]]}, "definitions": "The barrier for holes is the channel's valence edge less the insulator's, and that for electrons is the insulator's conduction edge less the channel's. By our own rule, the glass's valence edge passes over one filled level for every 20 anions, which in oxides usually puts it 0.2 to 0.7 eV under the highest, and with nitrogen can put it further. Its conduction edge passes over up to as many empty levels that are spread over fewer than ten atoms.", "run_times": ["r²SCAN and HSE06 on the channel in our DFT code, 2 runs (3 to 12 atoms): 17 to 235 s each on 16 vCPUs (AMD EPYC, Intel Xeon).", "melt, quench and vibrations of the glass with PET-MAD, 6 runs (114 atoms): 998 to 3,211 s each on 4 vCPUs (AMD EPYC, Intel Xeon).", "r²SCAN relaxation of the glass in our DFT code, 6 runs (114 atoms): 89 to 119 s each on 16 vCPUs (AMD EPYC).", "levels of the glass in our DFT code, once with HSE06 and twice with dielectric-dependent PBE0, 6 runs (114 atoms): 182 to 553 s each on 16 vCPUs (AMD EPYC).", "melt and quench of the film with PET-MAD, 16 runs (166 atoms): 1,006 to 2,527 s each on 4 vCPUs (AMD EPYC, Intel Xeon).", "relaxation of the sheet on the film with PET-MAD and D3, 16 runs (202 atoms): 273 to 831 s each on 4 vCPUs (AMD EPYC, Intel Xeon).", "r²SCAN+rVV10 relaxation of the stack in our DFT code, 16 runs (202 atoms): 99 to 163 s each on 16 vCPUs (AMD EPYC, Intel Xeon)."]}